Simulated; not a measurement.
{"formula": "BaSrAuBi", "space_group": "F-43m", "property": "lattice thermal conductivity", "of": {"temperature_K": 600}, "method": {"name": "the phonons' Boltzmann equation with three-phonon, four-phonon and isotope scattering, and wave-like tunnelling between branches, on forces from r²SCAN+rVV10", "program": "The DFT code, phono3py 4.13 and FourPhonon 1.3, with our own scripts for the force constants", "known_error": "In our tests near 300 K, some in PBEsol, crystals that were too anharmonic for this method or had imaginary modes came out at 0.3 to 4 times the measured value."}, "notes": ["Ba and Sr are ordered here on sites with like surroundings, over which a real sample may mix them at random. The conductivity is the ordered model's. Scattering by disorder is left out, so the disordered alloy's may be several times lower, above all where it mixes unlike masses.", "Wavevectors q are in the reciprocal axes of the conventional cell.", "The vibrations are calculated without spin–orbit coupling, which can shift them with such heavy atoms.", "The remaining notes are on the crystal's structure and ground state.", "Without spin–orbit coupling, the gap in r²SCAN+rVV10 of a compound of Pb, Bi or Po can be far wider than the real one, as it is in PbTe and Bi₂Te₃.", "With spin–orbit coupling a gap in r²SCAN+rVV10 is usually too narrow, so it needn't be nearer the real one than the gap without."], "caution": "Some of these results are doubtful; see the notes after them.", "structure": {"cell": {"a": 8.105}, "sites": [["Ba", "4a", 0, 0, 0], ["Sr", "4b", 0.5, 0.5, 0.5], ["Au", "4c", 0.25, 0.25, 0.25], ["Bi", "4d", 0.75, 0.75, 0.75]], "relaxed_in": "r²SCAN+rVV10", "starting_structure": "a calculated one from the Alexandria database"}, "values": {"conductivity_W_per_m_K": null}, "ground_state": {"method": "r²SCAN+rVV10", "program": "dft", "energy_above_hull_meV_per_atom": 44, "magnetic_order": "none"}, "notes_on_the_results": {"notes": ["The conductivity isn't settled, since in displacements as large as thermal motion's at 600 K the cubic forces are 33.7% of the harmonic ones, and we trust force constants of the lattice at rest only up to 30%. The fitted force constants give no imaginary phonon.", "Its phonons' widths are on average 36.5% of their frequencies, counting none as over 100%, where we trust this perturbation theory only up to 8%. Without four-phonon scattering, whose calculated rates are unsure once they are so high, the mean width would be 12.3%. The solution itself came to 0.26 W/(m K), as a mean over directions. That and the figures below may be far off, and count as no values. In our tests, crystals that were too anharmonic mostly came out at 0.4 to 0.9 times their measured conductivities, but CuI at 4 times. The force constants were fitted to the forces in 84 randomly displaced supercells, with Born charges found by perturbation theory with r²SCAN.", "The heat capacity is 1.24 MJ/(m³ K). In displacements as large as classical thermal motion's, the cubic forces are 34% of the harmonic ones. The strongest bonds set that figure, which says little of a loosely held atom. Over all the modes, most of which carry little heat, the phonons' widths are on average 36.5% of their frequencies, and would be 12.3% without four-phonon scattering. Four-phonon collisions make 42% of the scattering of those that carry the heat.", "Half of the heat is carried by phonons below 67 cm⁻¹, and nine tenths below 109, in a spectrum that reaches 129. Half is carried by free paths of over 0.64 nm, in modes that hold 8.3% of the heat capacity. Half is carried by phonons that are faster than 1.2 km/s, and half by those that live longer than 0.57 ps. These medians follow whichever modes still carry the heat, so more scattering can raise them.", "By frequency, in steps of 20 cm⁻¹ from zero, the shares of the heat are 28, 4, 12, 18, 20 and 17%, with 2% above 120. By branch, counted from the lowest at each wavevector, the first 6 carry 12, 14, 6, 2, 5 and 10%, and the other 6 together 52%.", "These are the 8 modes with the largest shares of the heat on this mesh of 3,375 wavevectors, each with its number of equivalent wavevectors, its frequency, speed and lifetime, and their joint share: branch 2 at q = (1/15, 1/15, 1/15), ×8, 8 cm⁻¹, 1.6 km/s, 21 ps, 5.0%; branch 1 at q = (1/15, 1/15, 1/15), ×8, 8 cm⁻¹, 1.6 km/s, 21 ps, 5.0%; branch 3 at q = (1/15, 1/15, 1/15), ×8, 12 cm⁻¹, 2.5 km/s, 5.3 ps, 3.0%; branch 2 at q = (2/15, 2/15, 0), ×12, 13 cm⁻¹, 1.5 km/s, 9.5 ps, 2.4%; branch 3 at q = (2/15, 0, 0), ×6, 16 cm⁻¹, 2.6 km/s, 3.5 ps, 1.6%; branch 2 at q = (1/5, 1/15, 1/15), ×24, 13 cm⁻¹, 1.5 km/s, 3.7 ps, 1.5%; branch 1 at q = (1/5, 1/15, 1/15), ×24, 12 cm⁻¹, 1.4 km/s, 4.1 ps, 1.5%; branch 6 at q = (1/3, 1/5, 1/15), ×48, 51 cm⁻¹, 1.8 km/s, 0.89 ps, 1.0%. The modes nearest Γ also stand for the longer waves that the mesh misses, so their shares, and those of the lowest frequencies, depend on the mesh. The four-phonon rates are sampled at random, so the lifetime and share of a mode that is scattered mostly that way can be far off.", "It would be 55% higher without four-phonon scattering, the same with one isotope of each element, and the same by relaxation times, which treat every collision as resisting the flow. Tunnelling between modes gives 45% of it, or 0.12 W/(m K), which is left out of the shares of the heat above. Our own correction for the longest sound waves, which phono3py's mesh samples poorly, gives 4% of the conductivity. In grains of 100 nm, whose walls scatter every phonon, it is 0.25 W/(m K), or 96% as much. That includes 0.12 W/(m K) of tunnelling, which was calculated again with the walls' scattering added to the modes' widths. Of the heat in those grains, tunnelling aside, half is carried below 69 cm⁻¹ and nine tenths below 109, and the lowest three branches carry 28%. Tunnelling isn't calculated again for the mean values without four-phonon scattering and with one isotope of each element, but is held at 0.12 W/(m K).", "By the fitted force constants, the lowest optical mode at Γ is 37 cm⁻¹, with 69% of its kinetic energy on Au and 17% on Bi; and the lowest mode of the waves that double the cell, at L, is 29 cm⁻¹, moving the atoms mostly across the wavevector, with 94% of its kinetic energy on Au. Under 40 cm⁻¹ the fit can be off by tens of cm⁻¹, and can hide a weak instability. A mode can be low because its atoms are heavy, so these shares needn't show which atom is held most loosely.", "At 600 K its phonons are strongly damped. Heat then also shifts their frequencies, which is left out, and can change the value by a third or more.", "A separate calculation of its harmonic spectrum, by frozen waves, found no imaginary mode at its own wavevectors."]}, "run_times": {"this_property": ["Drawing of randomly displaced supercells: 1 s on 4 vCPUs (AMD EPYC).", "r²SCAN+rVV10 single point, 44 runs: from 9 s (24 atoms, 12 k-points) to 27 s (32 atoms, 24 k-points) on 16 vCPUs (AMD EPYC), summing to 9.5 min.", "r²SCAN+rVV10 single point, 44 runs: from 11 s (16 atoms, 2×2×2 k-mesh) to 31 s (28 atoms, 6 k-points) on 4 vCPUs (AMD EPYC), summing to 15 min.", "r²SCAN DFPT permittivity and Born charges with their ground state (4 atoms, 6×6×6 k-mesh, 10×10×10 k-mesh for the density and further k-points of its own for the field's response): 73 s on 4 vCPUs (AMD EPYC).", "phono3py and FourPhonon, phonon Boltzmann transport with three-phonon scattering and randomly sampled four-phonon processes, after a fit of force constants to given forces (4 atoms, 3,375 three-phonon q-points): 1.9 min on 16 vCPUs (AMD EPYC).", "Together these used 4.1 vCPU-hours."]}}